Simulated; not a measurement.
{"formula": "KNbO3", "space_group": "P4mm", "property": "relaxed structure and formation energy", "method": {"name": "r²SCAN", "program": "dft", "known_error": "On oxides and halides in our tests, it missed measured formation enthalpies by 0.07 eV per atom and volumes by 1% on average. Its competing phases and elements may have used any of our builds. Put on one zero, their energies agreed within 0.13 meV per atom in nine of ten, but about one magnetic run in fifty ended in another state."}, "notes": ["A learned potential took the relaxation's first steps, and DFT finished it. No distortion of lower symmetry was looked for, except any that an order of spins or orbitals brings, so the crystal may be unstable against one.", "The hull is built from a list of measured and predicted phases of these elements, in the same method. Most of those were relaxed by a learned potential and then loosely by DFT, which in a few left the potential's cell as it was.", "In our tests the cohesive energies of 22 transition metals missed by 0.4 eV per atom on average, and a compound carries its elements' errors in proportion.", "A label such as O1 counts that element's sites, in the structure's order.", "The formation energy is relative to bcc K, bcc Nb and O₂ molecules.", "The gap in r²SCAN is typically 20 to 30% too narrow, by our tests."], "structure": {"cell": {"a": 3.975, "c": 4.107}, "sites": [["K", "1a", 0, 0, 0], ["Nb", "1b", 0.5, 0.5, 0.4829], ["O", "1b", 0.5, 0.5, 0.0337], ["O", "2c", 0.5, 0, 0.5269]], "relaxed_in": "r²SCAN", "before_relaxation": {"source": "a calculated one from the Materials Project", "space_group": "P4mm", "cell": {"a": 4.013, "c": 4.11}, "sites": [["K", "1a", 0, 0, 0], ["Nb", "1b", 0.5, 0.5, 0.485], ["O", "1b", 0.5, 0.5, 0.0283], ["O", "2c", 0.5, 0, 0.5258]]}}, "values": {"formation_energy_eV_per_atom": -2.776, "energy_above_hull_meV_per_atom": 0, "cohesive_energy_eV_per_atom": 5.94, "band_gap_eV": 2.0, "gap_is_direct": false, "least_direct_gap_eV": 2.9, "density_g_per_cm3": 4.6, "volume_Å3_per_atom": 12.98, "magnetic_order": "none", "dimensions_of_bonding": 3, "is_polar": true, "nearest_neighbours_Å": {"Nb–O": 1.85, "K–O": 2.78}, "neighbours": {"K": "12 O (4 at 2.78, 4 at 2.81 and 4 at 2.94 Å) [KO₁₂ cuboctahedron]", "Nb": "6 O (1 at 1.85, 4 at 2.00 and 1 at 2.26 Å) [NbO₆ octahedron, uneven bonds, angles 85 to 95°]", "O1": "2 Nb at 1.85 and 2.26 Å (180° apart) and 4 K at 2.81 Å", "O2": "2 Nb at 2.00 Å (170° apart) and 4 K (2 at 2.78 and 2 at 2.94 Å)"}, "shortest_distances_of_other_pairs_Å": {"K–Nb": 3.44, "K–K": 3.98, "Nb–Nb": 3.98}, "lowest_mixture_of_other_formulas": [{"formula": "K4Nb6O17", "space_group": "Pnma", "share_of_atoms": 0.771, "formation_energy_eV_per_atom": -2.807, "structure_is_from": "the Materials Project"}, {"formula": "K3NbO4", "space_group": "P-1", "share_of_atoms": 0.229, "formation_energy_eV_per_atom": -2.393, "structure_is_by_analogy": true}], "energy_above_that_mixture_meV_per_atom": -63}, "measured": ["Measured at an unlisted temperature, in space group Amm2: a = 3.971 Å, b = 5.697 Å and c = 5.720 Å (Katz and Megaw, Acta Crystallographica, 1967; COD 2310011). The relaxed volume is 0.3% larger. The relaxed crystal is more symmetric than the measured one: its cell's shape differs by strains of up to 1.6%, and its atoms are displaced by up to 0.10 Å.", "The measured spontaneous polarisation is 37 μC/cm², along c (quoted by Li et al., Materials, 2024).", "The measured enthalpy of formation is −2.769 eV per atom, at 298 K, by oxide melt solution calorimetry, for the crystal whose published structure has space group Amm2 (Sahu et al., Journal of Materials Chemistry C, 2015).", "The measured bulk modulus is 142 GPa, by x-ray diffraction, for the crystal whose published structure has space group Amm2 (quoted by Errandonea and Moya, arXiv:cond-mat/9707309, 1997).", "The measured highest Raman-active phonon that isn't an LO mode is about 602 cm⁻¹, at room temperature, by Raman scattering, on a polycrystal, for the crystal whose published structure has space group Amm2 (Zhang et al., Nanomaterials, 2021).", "The measured piezoelectric coefficient d₃₃ is 29.3 pC/N, along c, for the crystal whose published structure has space group Amm2 (quoted by Bichurin et al., Materials, 2011). In this crystal's measurements, a, b and c should be those of about 3.97, 5.70 and 5.72 Å. They haven't been renamed to suit the calculated cell, which may name its axes otherwise, as may the papers.", "The measured quadrupole coupling of its Nb atoms is 23.1 MHz, for ⁹³Nb, for the crystal whose published structure has space group Amm2 (quoted by Lynch, thesis, 2017).", "The measured asymmetry of the field gradient of its Nb atoms is 0.8, for the crystal whose published structure has space group Amm2 (quoted by Lynch, thesis, 2017).", "A measured enthalpy of formation is usually for about 298 K, and from the elements in their standard states. It includes zero-point motion and the heat that the compound and its elements take up from 0 K, which a calculated formation energy leaves out.", "Measured on KNbO3 (Amm2): density 4.59 g/cm³ (298 K).", "Measured on KNbO3 (perovskite type): density 4.62 g/cm³ (X-ray cell volume).", "Measured on KNbO3 (orthorhombic perovskite, Amm2): formation enthalpy -1336 kJ/mol (powder, 298 K, oxide melt solution calorimetry with thermochemical cycle).", "Measured on KNbO3 (orthorhombic perovskite, Amm2): formation enthalpy -1336 kJ/mol, or -2.769 eV/atom (powder, 298 K, oxide melt solution calorimetry with thermochemical cycle).", "Measured: volume 12.98 Å³/atom (diffraction)."], "notes_on_the_results": {"notes": ["Through its 6 O, Nb shares corners with 6 Nb (Nb–O–Nb 170 to 180°). That count leaves out K.", "Another structure of this formula, a measured one (COD 2310011) in space group Amm2, lies 2 meV per atom below the crystal, which counts as a tie, and has nearly the same volume.", "The relaxed crystal is itself among the listed phases, one from the Materials Project, and the Materials Project or the COD lists a sample in its space group.", "No moments survive from a start with parallel spins.", "The band gap is indirect, from A to Γ. The least direct gap lies at a point near k = (0, 0, 0.11). Here k is in the reciprocal axes of the conventional cell."]}, "run_times": {"relaxation_and_ground_state": ["The learned potential PET-MAD, first guess at the structure, which DFT may not use (5 atoms): 13 s on 4 vCPUs (AMD EPYC).", "r²SCAN single point (5 atoms, 128 k-points, spin-polarised): 8 s on 4 vCPUs (AMD EPYC).", "r²SCAN relaxation, 3 runs (5 atoms): from 7 s (128 k-points, 6 steps) to 10 s (588 k-points, 3 steps) on 4 vCPUs (AMD EPYC), summing to 24 s.", "r²SCAN single point with band energies, 5 runs (5 atoms, 128 k-points): from 5 s (bands at 6 k-points) to 8 s (bands at 91 k-points) on 4 vCPUs (AMD EPYC), summing to 29 s.", "Together these used 4.9 vCPU-minutes."]}}